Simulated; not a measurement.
{"property": "formation energy and charge levels of a defect in a 2D semiconductor or insulator", "host": "monolayer WSe₂ (2H) under 2% biaxial tension", "formula": "WSe2", "defect": "Ru on a site of W", "symbol": "Ru_W", "series": ["Atoms on a site of W, in monolayer WSe₂ under 2% biaxial tension, with what is put in changing", "Ru_W in monolayer WSe₂, with the biaxial strain changing"], "method": "Plane-wave PAW DFT in our DFT code, on a free-standing monolayer that repeats only in its plane, with no symmetry and no vibrations. r²SCAN+rVV10 made 88 rough relaxations in a cell of 48 sites at one k-point, from different sites, remade bonds, random moves and net spins, and from the lowest neutral shapes among 120 relaxations in a learned potential. The search had no starts from the learned potential PET-MAD. In 3,051 other cases its starts gave a neutral form over 0.1 eV (4% of a typical gap) below the other first starts' in 1.0%, and such a form of another defect in 2.4%. That test covered only neutral states. r²SCAN+rVV10 relaxed the lowest few at each charge in the main cell of 108 sites at Γ, and HSE06, which has no dispersion here, relaxed the lowest few of those, and each charge's shape at the next. r²SCAN+rVV10 also tried HSE06's lowest. rev-vdW-DF2 relaxed only r²SCAN+rVV10's lowest, or failing that HSE06's. Each of these three functionals has its own lattice, which is strained and held. Forces were brought under 0.025 eV/Å. The charges from −2 to +2 were tried. The screened hybrid is a single point on HSE06's structure. It is r²SCAN with a share of exact exchange that follows the sheet's calculated screening, from 6% at short range to 100% at long range. Spin–orbit coupling is only in the values that name it, which are single points with any moment along the normal. Each listed charge's lowest state in the main cell was tested by our DFT code's search for lower electronic states. A charged cell is corrected to a lone defect by our own form of the dielectric-slab correction (after Komsa and others, Phys. Rev. X 4, 031044), with r²SCAN+rVV10's static polarisabilities and the far atoms' potentials.", "lab_check_and_known_error": "This kind missed its lab check for levels, sites and ionisation energies, and passed it for the type of doping. The levels were measured by tunnelling in Mo and W dichalcogenides on substrates, while these sheets are free, and are themselves uncertain by 0.1 to 0.35 eV. With spin–orbit shifts added, HSE06's one-electron levels missed 21 measured depths by 0.30 eV on average (14% of the gap, against a mark of 10%), mostly by being shallower, and ordered 87% of clearly different pairs rightly. Its charge transition levels missed 12 by 0.29 eV (15%), the screened hybrid's by 0.27 (14%), and both ordered only 55% rightly. HSE06 had the measured type of doping in 24 of 26 cases, and the site, shape or spin in 10 of 14, some of them measured on thicker crystals, and two hosts' ionisation energies missed by 3% on average. Before doubtful measurements were set aside those were 25 of 29, 10 of 15 and, for three hosts, 6%. No formation energy was checked against a measurement. In r²SCAN+rVV10, and mostly in Mo and W dichalcogenides, a cell about twice as large moved formation energies and levels by 0.02 eV on average (under 1% of the mean energy or gap), though a shallow carrier's can move by 0.2. In that functional VASP repeated 49 formation energies to 0.02 eV on average (0.7% of their mean size), and 99 levels to under 0.01 eV (0.3% of the gap). In 59 cases from across this kind, a search with three times the starts found an HSE06 state that was over 0.1 eV lower (4% of a typical gap) at 10 of 195 charges, by up to 0.85 eV, though at none in a Mo or W dichalcogenide.", "definitions": "A defect counts as named while its guests stay near their sites and no other atom leaves its own by most of a bond. Other defects of the same atoms, such as swaps, weren't searched in full. Charge transition levels are thermodynamic, between the lowest shapes and spins found at each charge, and include the weakly screened energy of charging a sheet in vacuum. Of the band gaps, only the screened hybrid's and G₀W₀'s have that energy too, so a level just beyond another method's edge (a negative depth) can be inside a free sheet's gap. The screened hybrid's depths can be a few tenths of an eV too large, as its gap is mostly wider than G₀W₀'s and lacks spin–orbit coupling. A substrate or a dielectric would narrow the gap, and make donors and acceptors shallower. A carrier spreads over the cell if its mean weight on the outer half of the atoms is over 60% of that on all. A charge that is only such a carrier isn't counted, and a method that doesn't hold a charge has no value for its levels. A defect that is positive at mid-gap acts as a donor, and one that is negative as an acceptor, while a neutral one may still be a deep trap. There two charges are given where a level lies within 0.1 eV, and a neutral defect's spread carrier counts as given up. The screening length is 2π times the in-plane polarisability. One-electron levels are Kohn–Sham eigenvalues above that method's valence band, aligned by the far atoms with no charge correction. They're among the ten bands on either side of the last filled one, less those that spread over the cell. Without spin or spin–orbit coupling each holds two electrons. HSE06's solid reservoirs have r²SCAN+rVV10's cells, which are scaled to its own minimum unless they hold layers, chains or molecules. In a limit that is rich in one of the host's elements, the monolayer sets the other's, and no further compound is considered. A method in which the monolayer is unstable against its elements has no such limits. Heights count from the bent sheet, and nearest atoms are in Å from the defect's middle, with z along the normal. Moments are Hirshfeld's. A small v is a vacancy.", "notes": ["HSE06 suits metals poorly, so its formation energies that rest on metallic Ru are less sure, though the levels don't rest on that. In HSE06, r²SCAN+rVV10 and rev-vdW-DF2 that metal has a cohesion of about 5.3, 6.7 and 7.2 eV an atom.", "In HSE06 the level to the charge -2 lies well inside the conduction band, and isn't listed.", "In the screened hybrid the charge +2 is stable over less than 0.15 eV, which is within the method's error.", "In HSE06 the charge -1 is stable over less than 0.15 eV, which is within the method's error."], "host_values": {"lattice_constants_Å": {"HSE06": [3.353], "r²SCAN+rVV10": [3.365], "rev-vdW-DF2": [3.37]}, "bonds_in_HSE06_Å": {"W–Se": [2.54]}, "band_gap_eV": {"HSE06": 1.79, "screened hybrid": 2.29, "r²SCAN+rVV10": 1.46, "rev-vdW-DF2": 1.37, "r²SCAN+rVV10 with spin–orbit coupling": 1.17}, "valence_band_from_the_vacuum_eV": {"HSE06": -5.56, "screened hybrid": -5.84, "r²SCAN+rVV10": -5.44, "rev-vdW-DF2": -5.41, "r²SCAN+rVV10 with spin–orbit coupling": -5.17}, "static_screening_length_in_r²SCAN+rVV10_Å": 45.5, "formation_energy_eV_per_formula_unit": {"HSE06": -1.91, "r²SCAN+rVV10": -1.59, "rev-vdW-DF2": -1.45}}, "formation_energy_when_neutral_eV": {"from hcp Ru and bcc W": {"HSE06": 1.72, "r²SCAN+rVV10": 1.91, "rev-vdW-DF2": 1.89}, "on the two limits": "They are lower bounds, since a guest's own compounds with the host's elements may form first, which can raise them by several eV.", "W-rich, with Ru from hcp Ru": {"HSE06": 1.72, "r²SCAN+rVV10": 1.91, "rev-vdW-DF2": 1.89}, "Se-rich, with Ru from hcp Ru": {"HSE06": -0.19, "r²SCAN+rVV10": 0.32, "rev-vdW-DF2": 0.44}}, "charge_with_the_Fermi_level_at_mid_gap": {"HSE06": "0", "screened hybrid": "0", "r²SCAN+rVV10": "0", "rev-vdW-DF2": "0"}, "charges_stable_within_the_gap": {"HSE06": [1, 0, -1], "screened hybrid": [2, 1, 0, -1]}, "charge_transition_levels": [{"transition": "(+2/+1)", "from_the_vacuum_eV": {"HSE06": -5.82, "screened hybrid": -5.8, "r²SCAN+rVV10": -5.79, "rev-vdW-DF2": -5.76, "r²SCAN+rVV10 with spin–orbit coupling": -5.77}, "above_the_valence_band_eV": {"HSE06": -0.26, "screened hybrid": 0.04, "r²SCAN+rVV10": -0.35, "rev-vdW-DF2": -0.36, "r²SCAN+rVV10 with spin–orbit coupling": -0.6}, "below_the_conduction_band_eV": {"HSE06": 2.05, "screened hybrid": 2.25, "r²SCAN+rVV10": 1.81, "rev-vdW-DF2": 1.73, "r²SCAN+rVV10 with spin–orbit coupling": 1.77}}, {"transition": "(+1/0)", "from_the_vacuum_eV": {"HSE06": -4.98, "screened hybrid": -4.94, "r²SCAN+rVV10": -4.94, "rev-vdW-DF2": -5.01, "r²SCAN+rVV10 with spin–orbit coupling": -4.93}, "above_the_valence_band_eV": {"HSE06": 0.58, "screened hybrid": 0.9, "r²SCAN+rVV10": 0.5, "rev-vdW-DF2": 0.39, "r²SCAN+rVV10 with spin–orbit coupling": 0.24}, "below_the_conduction_band_eV": {"HSE06": 1.21, "screened hybrid": 1.38, "r²SCAN+rVV10": 0.96, "rev-vdW-DF2": 0.97, "r²SCAN+rVV10 with spin–orbit coupling": 0.92}}, {"transition": "(0/-1)", "from_the_vacuum_eV": {"HSE06": -3.86, "screened hybrid": -3.88, "r²SCAN+rVV10": -3.93, "rev-vdW-DF2": -3.93, "r²SCAN+rVV10 with spin–orbit coupling": -3.92}, "above_the_valence_band_eV": {"HSE06": 1.7, "screened hybrid": 1.96, "r²SCAN+rVV10": 1.51, "rev-vdW-DF2": 1.48, "r²SCAN+rVV10 with spin–orbit coupling": 1.24}, "below_the_conduction_band_eV": {"HSE06": 0.09, "screened hybrid": 0.33, "r²SCAN+rVV10": -0.05, "rev-vdW-DF2": -0.11, "r²SCAN+rVV10 with spin–orbit coupling": -0.08}}], "agreement_of_the_methods": "HSE06, r²SCAN+rVV10 and rev-vdW-DF2 agree on the sign of the formation energy from the elements, and span 0.19 eV, or 10% of the largest. HSE06, screened hybrid, r²SCAN+rVV10 and rev-vdW-DF2 agree on its charge at mid-gap. From the vacuum, the 4 functionals' (+2/+1) levels span 0.06 eV, or 3% of HSE06's gap. From the vacuum, the 4 functionals' (+1/0) levels span 0.07 eV, or 4% of HSE06's gap. From the vacuum, the 4 functionals' (0/-1) levels span 0.07 eV, or 4% of HSE06's gap.", "states": [{"charge": 2, "method": "HSE06", "net_spin_μB": 0, "structure": "One Ru lies on a site of W, with 6 Se at 2.50 Å and 6 W at 3.37 Å.", "Bader_charges_e": ["Ru +0.27"], "one_electron_levels_in_the_gap_eV": {"HSE06": ["1.11: empty, 61% on W, 25% on Se, 14% on Ru", "1.24 (×2): empty, 43% on W, 34% on Se, 23% on Ru"], "r²SCAN+rVV10 with spin–orbit coupling": ["0.51 (×2): empty", "0.55 (×2): empty", "0.67 (×2): empty"]}, "charge_correction_eV": 2.83, "nearest_atoms": ["Ru 0.00 0.00 0.00", "Se -1.67 -0.96 -1.60", "Se -1.67 -0.96 1.60", "Se 0.00 1.92 1.60", "Se 0.00 1.92 -1.60", "Se 1.67 -0.96 1.60", "Se 1.67 -0.96 -1.60", "W -1.70 -2.91 0.00", "W -1.68 2.92 0.00", "W 3.37 -0.01 0.00", "W 1.67 2.92 0.00", "W -3.37 -0.01 0.00", "W 1.69 -2.92 0.00"]}, {"charge": 1, "method": "HSE06", "net_spin_μB": 1, "structure": "One Ru lies 0.19 Å sideways from a site of W, with 6 Se at 2.46 (×2) and 2.52 (×4) Å and 6 W at 3.22 (×2), 3.35 (×2) and 3.60 (×2) Å.", "largest_moments_μB": ["W 0.35", "W 0.35", "Ru 0.21"], "Bader_charges_e": ["Ru +0.30"], "one_electron_levels_in_the_gap_eV": {"HSE06": ["0.26: up, filled, 56% on W, 32% on Se, 13% on Ru", "1.42: up, empty, 56% on W, 27% on Se, 17% on Ru", "1.58: up, empty, 57% on W, 29% on Se, 14% on Ru", "1.31: down, empty, 61% on W, 27% on Se, 12% on Ru", "1.46: down, empty, 51% on W, 29% on Se, 21% on Ru", "1.70: down, empty, 62% on W, 26% on Se, 11% on Ru"], "r²SCAN+rVV10 with spin–orbit coupling": ["0.17: filled", "0.72: empty", "0.78: empty", "0.82: empty", "0.94: empty", "1.03: empty"]}, "charge_correction_eV": 0.71, "nearest_atoms": ["Ru 0.00 0.00 0.00", "Se 1.60 -1.16 1.56", "Se -1.60 -1.16 1.56", "Se 1.60 -1.16 -1.56", "Se -1.60 -1.16 -1.56", "Se 0.00 1.83 1.64", "Se 0.00 1.83 -1.64", "W 1.66 2.76 0.00", "W -1.66 2.76 0.00", "W 3.34 -0.20 0.00", "W -3.35 -0.20 0.00", "W -1.68 -3.18 0.00", "W 1.68 -3.18 0.00"]}, {"charge": 0, "method": "HSE06", "net_spin_μB": 0, "structure": "One Ru lies 0.32 Å sideways from a site of W, with 6 Se at 2.43 (×2) and 2.53 (×4) Å and 4 W at 3.12 (×2) and 3.34 (×2) Å.", "Bader_charges_e": ["Ru +0.29"], "one_electron_levels_in_the_gap_eV": {"HSE06": ["0.52: filled, 60% on W, 30% on Se, 10% on Ru", "1.60: empty, 60% on W, 24% on Se, 16% on Ru"], "r²SCAN+rVV10 with spin–orbit coupling": ["0.41 (×2): filled", "0.97 (×2): empty"]}, "nearest_atoms": ["Ru 0.00 0.00 0.00", "Se 1.54 -1.29 -1.53", "Se -1.54 -1.29 -1.53", "Se 1.54 -1.29 1.53", "Se -1.54 -1.29 1.53", "Se 0.00 1.76 1.68", "Se 0.00 1.76 -1.67", "W -1.65 2.65 0.00", "W 1.65 2.65 0.00", "W 3.32 -0.34 0.00", "W -3.32 -0.34 0.00", "W 1.63 -3.37 0.00", "W -1.63 -3.37 0.00"], "next_states_found": [{"higher_by_eV": {"HSE06": 0.19}, "net_spin_μB": 2, "structure": "One Ru lies 0.18 Å sideways from a site of W, with 6 Se at 2.48 (×4) and 2.52 (×2) Å and 6 W at 3.22 (×2), 3.44 (×2) and 3.55 (×2) Å."}, {"higher_by_eV": {"HSE06": 0.24}, "net_spin_μB": 0, "structure": "One Ru lies 0.18 Å sideways from a site of W, with 6 Se at 2.48 (×4) and 2.52 (×2) Å and 6 W at 3.22 (×2), 3.44 (×2) and 3.56 (×2) Å. Its moments are opposed (a broken-symmetry state), so this isn't a true gap between multiplets."}]}, {"charge": -1, "method": "HSE06", "net_spin_μB": 1, "structure": "One Ru lies 0.32 Å sideways from a site of W, with 6 Se at 2.44 (×2), 2.50 (×2) and 2.53 (×2) Å and 4 W at 3.09, 3.18, 3.30 and 3.50 Å.", "largest_moments_μB": ["W 0.46", "Ru 0.29", "W 0.10", "W -0.06", "W 0.05"], "Bader_charges_e": ["Ru +0.34"], "one_electron_levels_in_the_gap_eV": {"HSE06": ["0.67: up, filled, 57% on W, 31% on Se, 12% on Ru", "1.06: up, filled, 57% on W, 28% on Se, 15% on Ru", "0.71: down, filled, 57% on W, 29% on Se, 13% on Ru"], "r²SCAN+rVV10 with spin–orbit coupling": ["0.54: filled", "0.59: filled", "0.84: filled"]}, "charge_correction_eV": 0.71, "nearest_atoms": ["Ru 0.00 0.00 0.00", "Se -1.62 -1.24 1.50", "Se -1.62 -1.24 -1.50", "Se 1.50 -1.29 1.53", "Se 1.50 -1.29 -1.53", "Se -0.07 1.77 1.68", "Se -0.07 1.77 -1.68", "W 1.59 2.65 0.00", "W -1.74 2.66 0.00", "W 3.29 -0.33 0.00", "W -3.49 -0.33 0.00", "W -1.72 -3.34 0.00", "W 1.57 -3.36 0.00"], "next_states_found": [{"higher_by_eV": {"HSE06": 0.26}, "net_spin_μB": 3, "structure": "One Ru lies on a site of W, with 6 Se at 2.50 Å and 6 W at 3.42 Å."}]}], "lowest_neutral_shapes_of_the_search": [{"method": "r²SCAN+rVV10, roughly, in the small cell", "above_the_lowest_eV": 0.0, "net_spin_μB": 0, "structure": "One Ru lies 0.30 Å sideways from a site of W, with 6 Se at 2.44 (×2) and 2.54 (×4) Å and 4 W at 3.14 (×2) and 3.37 (×2) Å."}, {"method": "r²SCAN+rVV10, roughly, in the small cell", "above_the_lowest_eV": 0.16, "net_spin_μB": 2, "structure": "One Ru lies 0.16 Å sideways from a site of W, with 6 Se at 2.50 (×4) and 2.54 (×2) Å and 6 W at 3.25 (×2), 3.43, 3.46, 3.55 and 3.57 Å."}, {"method": "r²SCAN+rVV10, roughly, in the small cell", "above_the_lowest_eV": 0.62, "net_spin_μB": 0, "structure": "One Ru lies 0.24 Å along the normal and 0.24 Å sideways from a site of W, with 5 Se at 2.43 (×2), 2.47 and 2.51 (×2) Å and 6 W at 3.19 (×2), 3.40 (×2) and 3.59 (×2) Å. From it, that site's other neighbours are 1 Se at 3.27 Å."}], "run_times": ["r²SCAN+rVV10 single point in our DFT code (48 atoms): 22 s on 4 vCPUs (AMD EPYC).", "r²SCAN+rVV10 rough relaxations of the search, up to eight in turn, in our DFT code, 20 runs (48 atoms): 99 to 3,211 s each on 4 vCPUs (AMD EPYC 9755).", "relaxations with a learned potential, and not DFT (48 atoms): 6 s on one shared H100.", "r²SCAN+rVV10 single point in our DFT code, 7 runs (108 atoms): 34 to 210 s each on 16 vCPUs (AMD EPYC, AMD EPYC 9755).", "r²SCAN+rVV10 relaxation in our DFT code, 10 runs (108 atoms): 99 to 391 s each on 16 vCPUs (AMD EPYC 9755, Intel Xeon Platinum 8259CL).", "HSE06 single point in our DFT code (108 atoms): 14 s on one H200.", "HSE06 relaxation in our DFT code, 16 runs (108 atoms): 12 to 37 s each on one H100.", "HSE06 search for a lower electronic state in our DFT code, 5 runs (108 atoms): 44 to 102 s each on one H100.", "r²SCAN+rVV10 search for a lower electronic state in our DFT code, 5 runs (108 atoms): 631 to 1,040 s each on 16 vCPUs (AMD EPYC 9755).", "screened hybrid single point in our DFT code (108 atoms): 32 s on one H200.", "screened hybrid single point with a search for a lower electronic state in our DFT code, 5 runs (108 atoms): 47 to 137 s each on one H100.", "rev-vdW-DF2 single point in our DFT code (108 atoms): 33 s on 16 vCPUs (AMD EPYC).", "rev-vdW-DF2 relaxation with a search for a lower electronic state in our DFT code, 5 runs (108 atoms): 129 to 404 s each on 16 vCPUs (AMD EPYC 9755).", "r²SCAN+rVV10 spin–orbit single point in our DFT code (108 atoms): 16 s on one H200.", "r²SCAN+rVV10 spin–orbit single point with a search for a lower electronic state in our DFT code, 5 runs (108 atoms): 24 to 56 s each on one H100."]}